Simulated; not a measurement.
{"formula": "YPtAs", "space_group": "P6_3/mmc", "property": "plasma frequency and Fermi velocity", "method": {"name": "r²SCAN", "program": "The DFT code and BoltzTraP2 26.3.1", "known_error": "In our tests on 28 metals, its plasma frequencies missed the measured ones by 13% in the median and were mostly too high, most of all in the magnets Fe and FeSn, at 1.7 and 2.6 times the measured."}, "notes": ["BoltzTraP2 interpolated the bands from 455 irreducible k-points. The sums over the Fermi surface are at 300 K, without spin–orbit coupling. The plasma frequency is Drude's, unscreened. All electrons are taken to have one mean free path λ, which isn't calculated. Correlations that make electrons heavier are left out."], "values": {"plasma_frequency_eV": 3.0, "rms_fermi_velocity_1e5_m_per_s": 5.39, "resistivity_times_mean_free_path_1e-16_ohm_m2": 31.3, "lowest_plasma_frequency_eV": 2.74, "highest_plasma_frequency_eV": 3.46, "resistivity_times_mean_free_path_along_best_axis_1e-16_ohm_m2": 20.6, "resistivity_times_mean_free_path_along_worst_axis_1e-16_ohm_m2": 42.3}, "structure": {"cell": {"a": 4.268, "c": 15.354}, "sites": [["Y", "2a", 0, 0, 0], ["Y", "2b", 0, 0, 0.25], ["Pt", "4f", "1/3", "2/3", 0.1346], ["As", "4f", "1/3", "2/3", 0.6172]], "relaxed_in": "r²SCAN", "starting_structure": "a calculated one from the Materials Project"}, "ground_state": {"method": "r²SCAN", "program": "dft", "energy_above_hull_meV_per_atom": 0, "magnetic_order": "none"}, "notes_on_the_results": {"notes": ["The plasma frequency is 2.74 eV in the ab plane and 3.46 along c, with a root mean square of 3.00.", "The resistivity times λ is 42.3 × 10⁻¹⁶ Ω m² in the ab plane and 20.6 along c, with a harmonic mean of 31.3."]}, "run_times": {"this_property": ["r²SCAN single point with band energies (12 atoms, 243 k-points, bands at 32 k-points): 20 s on 4 vCPUs (AMD EPYC).", "r²SCAN single point with band energies, 6 runs (12 atoms, 243 k-points): from 6 s (bands at 81 k-points) to 26 s (bands at 455 k-points) on 16 vCPUs, summing to 95 s.", "BoltzTraP2, band interpolation and Boltzmann transport, 4 runs (12 atoms, 10 bands): from 4 s (32 irreducible k-points) to 6 s (455 irreducible k-points) on 4 vCPUs (Intel Xeon), summing to 19 s.", "Together these used 28 vCPU-minutes."]}}